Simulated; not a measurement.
{"formula": "AgTaO3", "space_group": "R3c", "property": "the band gap in LAK, TASK, mTASK or HLE17, semilocal stand-ins for a hybrid", "method": {"name": "a meta-GGA made for gaps, starting from the crystal as relaxed in r²SCAN", "program": "VASP 6.6.1", "settings": {"functional": "mTASK"}, "run_in": "mTASK", "in_general": "Each meta-GGA is self-consistent on the ground state's structure and magnetic order, without spin–orbit coupling. In our tests against measured gaps, mean errors for s–p semiconductors and wide-gap insulators were: TASK +0.1 and −0.5 eV, mTASK +0.4 and +0.5, LAK −0.2 and −2.4, HLE17 −0.3 and −1.7, and r²SCAN −0.6 and −2.5. All were low for oxides with empty d shells, and TASK averaged −0.7 in oxides and fluorides. VASP gives the levels, and our own scripts find the band edges. Any check in GPAW calls Libxc through a wrapper of our own for LAK and HLE17, and makes some of its PAW files afresh."}, "structure": {"cell": {"a": 5.522, "c": 13.766}, "sites": [["Ag", "6a", 0, 0, 0], ["Ta", "6a", 0, 0, 0.2511], ["O", "18b", -0.0006, 0.4417, 0.4982]], "relaxed_in": "r²SCAN", "starting_structure": "a measured one from the Crystallography Open Database"}, "values": {"band_gap_in_mTASK_in_eV": 2.86, "excess_of_the_least_direct_gap_over_the_band_gap_in_mTASK_in_eV": 0.08}, "notes_on_the_results": {"notes": ["Band gap in mTASK, by VASP, on the structure that r²SCAN gave: 2.86 eV, indirect, from a point near k = (0.52, 0, 0.06) to the zone-boundary point k = (0, 0.5, 1). The least direct gap is 2.94 eV, at the zone-boundary point k = (0, 0.5, 1). Here k is in the reciprocal axes of the conventional cell.", "Band gap in r²SCAN itself, by our DFT code in the ground state: 2.34 eV, indirect, from a point near k = (0.53, 0, 0.11) to the zone-boundary point k = (0, 0.5, 1)."]}, "run_times": {"this_calculation": ["VASP, mTASK ground state and band-edge search (10 atoms, 4×4×4 k-mesh): 1.9 min on 16 vCPUs (AMD EPYC)."]}}